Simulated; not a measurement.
{"formula": "K2SnO3", "space_group": "Pnma", "property": "large polarons", "method": {"name": "r²SCAN, by Fröhlich's model and Feynman's solution of it, from the band masses, the Born charges and the vibrations at Γ", "program": "dft", "known_error": "In our tests on six simple semiconductors and halides, the electrons' coupling lay within 20% of the value that follows from measurements in five (listed by Devreese, arXiv:cond-mat/0004497) and was half of it in CuCl (whose measured phonon we took from memory), and holes, edges of d or f bands and compounds of Pb, Bi or Po weren't tested."}, "notes": ["Spin–orbit coupling is left out. Where an edge is made of the levels of Sn, other than s levels, it can change that carrier's mass severalfold, and the other values change with the mass.", "Masses are in electron masses, at the polar phonons' energy from each band edge, and α is the Fröhlich coupling. The model leaves out short-range forces, which can trap a carrier whatever its α.", "The remaining notes are on the crystal's structure and ground state.", "The gap in r²SCAN is typically 20 to 30% too narrow, by our tests."], "structure": {"cell": {"a": 5.756, "b": 10.344, "c": 7.035}, "sites": [["K", "8d", 0.2334, 0.0879, 0.1135], ["Sn", "4c", 0.2683, 0.25, 0.6602], ["O", "4c", 0.3401, 0.25, 0.392], ["O", "8d", 0.0075, 0.1207, 0.7262]], "relaxed_in": "r²SCAN", "starting_structure": "a measured one from the Crystallography Open Database"}, "values": {"electron_frohlich_coupling": 2.58, "electron_polaron_binding_meV": 119, "electron_polaron_mass_m_e": 0.74, "hole_frohlich_coupling": null, "hole_polaron_binding_meV": null, "hole_polaron_mass_m_e": null, "mean_longitudinal_polar_phonon_meV": 45}, "ground_state": {"method": "r²SCAN", "program": "dft", "energy_above_hull_meV_per_atom": 0, "magnetic_order": "none"}, "notes_on_the_results": {"notes": ["ε∞ is 2.94 and ε₀ is 7.97, and 1/ε∞ − 1/ε₀, as a mean over directions, is 0.214. The longitudinal polar modes that screen most lie between 22 and 84 meV. One mean stands for them only roughly.", "Electrons, at Γ: the conductivity mass is 0.44, and α uses ⟨√m⟩² = 0.44. Summed over the polar modes, α is 2.58, and with a mean phonon of 45 meV the length √(ħ/2mω) is 13.9 Å. The polaron is bound by 119 meV, and its mass is 0.74.", "Holes, at Γ: their bands are flat in some direction, so they have no mass, and the model doesn't apply."]}, "run_times": {"this_property": ["r²SCAN DFPT Γ-point phonons, permittivity and Born charges with their ground state (24 atoms, 36 k-points, further k-points of its own for the field's response): 80 s on 16 vCPUs (AMD EPYC).", "r²SCAN single point with band energies (24 atoms, 24 k-points, bands at 56 k-points): 14 s on 16 vCPUs (AMD EPYC).", "Together these used 25 vCPU-minutes."]}}